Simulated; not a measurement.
{"formula": "Co4Ni4Rh", "space_group": "I4/mmm", "property": "Bader charges", "method": {"name": "r²SCAN, with Bader's analysis of the density", "program": "our DFT code", "known_error": "In our tests on over 100 crystals, our DFT code's and VASP's mean charges of an element differed by 0.01 e in the median, and by about 0.3 e at most, in perchlorates, where our DFT code's match a calculation with all the electrons."}, "notes": ["A Bader charge is not an oxidation state: in a salt it's usually smaller, and in an alloy it also counts how the atoms share the space.", "Our own script averages the atoms' charges, and gives any maximum of the density on a bond between two like atoms of a non-metal or metalloid to those atoms.", "Electrons between the atoms, as in an electride, count as an atom's unless the density has a maximum there.", "The remaining notes are on the crystal's structure and ground state.", "r²SCAN puts the magnetic metals Cr, Fe and Co too low in energy beside many of their compounds, so one that has been made can seem unstable, most of all where that element is among its competing phases.", "r²SCAN can give a metal moments that are too large, or that the real one lacks, and can choose the wrong order."], "caution": "The crystal's structure or ground state is in some doubt; see the notes after the results.", "structure": {"cell": {"a": 7.465, "c": 3.572}, "sites": [["Co", "8h", 0.3288, 0.3288, 0], ["Ni", "8i", 0.3378, 0, 0], ["Rh", "2a", 0, 0, 0]], "relaxed_in": "r²SCAN", "starting_structure": "a calculated one from the Alexandria database"}, "values": {"mean_charges_e": {"Co": 0.19, "Ni": -0.08, "Rh": -0.44}, "mean_basin_volumes_Å3": {"Co": 10.5, "Ni": 10.8, "Rh": 14.6}}, "ground_state": {"method": "r²SCAN", "program": "our DFT code", "energy_above_hull_meV_per_atom": 28, "magnetic_order": "ferromagnetic"}, "notes_on_the_results": {"notes": ["The remaining notes are on the crystal's structure and ground state.", "The ground state leaves out spin–orbit coupling, which is strong on Rh, and can change or remove the moments, and with them the order and any gap."]}, "run_times": {"this_property": ["Our DFT code, r²SCAN single point with Bader charges (9 atoms, 1,029 k-points, spin-polarised): 1.9 min on 4 vCPUs (AMD EPYC)."]}}